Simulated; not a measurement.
{"formula": "BaScF5", "space_group": "Immm", "property": "electric field gradients and quadrupole couplings", "method": {"name": "r²SCAN", "program": "dft", "known_error": "In our tests on 74 crystals, 83 quadrupole couplings of various elements lay typically 10% from the measured ones, and within 25% four times in five, though small ones can be far off."}, "notes": ["The gradients are for atoms at rest. Vzz is the tensor's principal value of largest size. A coupling is the size of eQVzz/h, for the isotope's tabulated quadrupole moment Q (Stone, IAEA, INDC(NDS)-0833, 2021). A site's number counts its element's sites in the structure's order.", "The remaining notes are on the crystal's structure and ground state.", "The gap of a halide in r²SCAN is typically 25 to 35% too narrow, by our tests."], "caution": "Some of these results are doubtful; see the notes after them.", "structure": {"cell": {"a": 4.168, "b": 7.228, "c": 9.025}, "sites": [["Ba", "2a", 0, 0, 0], ["Sc", "2c", 0.5, 0.5, 0], ["F", "2d", 0.5, 0, 0.5], ["F", "4h", 0, 0.2807, 0.5], ["F", "4i", 0, 0, 0.2812]], "relaxed_in": "r²SCAN", "starting_structure": "a calculated one from the Alexandria database"}, "values": {"sites": {"Ba": {"Vzz_1e21_V_per_m2": 11.4, "asymmetry": 0.24, "isotope": "137Ba", "quadrupole_coupling_size_MHz": 65.3, "highest_NQR_line_MHz": 33.0}, "Sc": {"Vzz_1e21_V_per_m2": -4.24, "asymmetry": 0.8, "Vzz_axis": "along c (towards a neighbouring F)", "isotope": "45Sc", "quadrupole_coupling_size_MHz": 22.6, "highest_NQR_line_MHz": 4.51}, "F1": {"Vzz_1e21_V_per_m2": 5.63, "asymmetry": 0.58}, "F2": {"Vzz_1e21_V_per_m2": 2.82, "asymmetry": 0.85}, "F3": {"Vzz_1e21_V_per_m2": 2.61, "asymmetry": 0.09}}}, "ground_state": {"method": "r²SCAN", "program": "dft", "energy_above_hull_meV_per_atom": 84, "magnetic_order": "none"}, "notes_on_the_results": {"notes": ["Where the asymmetry is near 1, Vzz's sign and axis say little.", "The remaining notes are on the crystal's structure and ground state.", "Another structure of this formula, one built by analogy with a form of BaYF₅, in space group C2/c, lies 52 meV per atom below the crystal."]}, "run_times": {"this_property": ["r²SCAN single point with electric field gradients (7 atoms, 288 k-points): 7 s on 4 vCPUs (AMD EPYC)."]}}